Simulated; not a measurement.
{"formula": "CaCuP2O7", "space_group": "P-1", "property": "Bader charges", "method": {"name": "r²SCAN+U (U = 3 eV on Cu), with Bader's analysis of the density", "program": "our DFT code", "known_error": "In our tests on over 100 crystals, our DFT code's and VASP's mean charges of an element differed by 0.01 e in the median, and by about 0.3 e at most, in perchlorates, where our DFT code's match a calculation with all the electrons."}, "notes": ["Sites are numbered by element in the order of the structure's list, and are given only where an element's atoms differ by 0.05 e or more.", "A Bader charge is not an oxidation state: in a salt it's usually smaller, and in an alloy it also counts how the atoms share the space.", "Our own script averages the atoms' charges, and gives any maximum of the density on a bond between two like atoms of a non-metal or metalloid to those atoms.", "The remaining notes are on the crystal's structure and ground state.", "In our tests on ten oxides and oxychlorides of divalent Cu, the gap in r²SCAN with a U missed measured ones by 0.4 eV on average, and was from 1.0 too narrow to 0.4 too wide.", "r²SCAN+U can choose the wrong magnetic order, or give one to a crystal that really has none."], "values": {"mean_charges_e": {"Ca": 1.67, "Cu": 1.36, "P": 3.88, "O": -1.54}, "charges_of_unlike_sites_e": {"O1": -1.52, "O2": -1.57, "O3": -1.62, "O4": -1.51, "O5": -1.51, "O6": -1.5, "O7": -1.55}, "mean_basin_volumes_Å3": {"Ca": 12.1, "Cu": 9.8, "P": 2.8, "O": 14.4}}, "structure": {"cell": {"a": 6.216, "b": 6.388, "c": 7.031, "alpha": 68.06, "beta": 85.99, "gamma": 82.38}, "sites": [["Ca", "2i", 0.1521, 0.2264, 0.357], ["Cu", "2i", 0.3404, 0.3962, 0.7453], ["P", "2i", 0.1575, 0.7357, 0.2372], ["P", "2i", 0.3692, 0.8631, 0.8271], ["O", "2i", 0.0238, 0.4025, 0.769], ["O", "2i", 0.0891, 0.8882, 0.3539], ["O", "2i", 0.216, 0.8946, 0.0114], ["O", "2i", 0.2602, 0.7148, 0.7458], ["O", "2i", 0.3665, 0.1088, 0.6722], ["O", "2i", 0.3537, 0.559, 0.3231], ["O", "2i", 0.4073, 0.2396, 0.0899]], "relaxed_in": "r²SCAN+U (U = 3 eV on Cu)", "starting_structure": "a calculated one from the Alexandria database"}, "ground_state": {"method": "r²SCAN+U", "program": "our DFT code", "energy_above_hull_meV_per_atom": 24, "magnetic_order": "antiferromagnetic"}, "notes_on_the_results": {"notes": ["The remaining notes are on the crystal's structure and ground state.", "The crystal lies 24 meV per atom above another structure of this formula, a measured one (COD 1001428) in space group P2_1/c."]}, "run_times": {"this_property": ["Our DFT code, r²SCAN+U single point with Bader charges (44 atoms, 80 k-points, spin-polarised): 1.9 min on 16 vCPUs (AMD EPYC)."]}}